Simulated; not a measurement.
{"formula": "LuSnSbO6", "space_group": "P312", "property": "Mössbauer parameters", "of": {"nucleus": "119Sn"}, "method": {"name": "r²SCAN", "program": "dft", "known_error": "In our tests its isomer shifts missed 27 measured ones by 0.12 mm/s on average, and its splittings were typically a quarter off, and too large for tin(II)."}, "notes": ["The parameters are for atoms at rest. Velocities are for the γ ray of 23.87 keV. The splitting has the sign of eQVzz, for the excited level's tabulated quadrupole moment Q of −132 mb (Stone, IAEA, INDC(NDS)-0833, 2021).", "The isomer shift is against CaSnO₃ or SnO₂, from the density at the nucleus by a straight line that is fitted to the measured shifts of 27 sites. How well it ranks similar crystals hasn't been tested.", "Spin–orbit coupling is left out, which can move the gradients at and beside Lu, Sn and Sb. In our tests it moved some heavy elements' by next to nothing, and Bi's in Bi₂Se₃ by over half.", "The remaining notes are on the crystal's structure and ground state.", "The gap in r²SCAN is typically 20 to 30% too narrow, by our tests."], "values": {"sites": {"Sn": {"isomer_shift_mm_per_s": 0.13, "quadrupole_splitting_mm_per_s": -0.49, "Vzz_1e21_V_per_m2": 5.91, "asymmetry": 0, "Vzz_axis": "along c"}}}, "structure": {"cell": {"a": 5.273, "c": 4.751}, "sites": [["Lu", "1a", 0, 0, 0], ["Sn", "1d", "1/3", "2/3", 0.5], ["Sb", "1f", "2/3", "1/3", 0.5], ["O", "6l", 0.3575, 0.0105, 0.2706]], "relaxed_in": "r²SCAN", "starting_structure": "a calculated one, made by putting other elements into a structure from the Materials Project or the Crystallography Open Database and relaxing it with the learned potential PET-OMat"}, "ground_state": {"method": "r²SCAN", "program": "dft", "energy_above_hull_meV_per_atom": 31, "magnetic_order": "none"}, "notes_on_the_results": {"notes": ["By Löwdin's projections, Sn's valence shell holds 0.81 s and 1.46 p electrons, of which the p orbital along the axis of Vzz holds 0.47 electrons, and the two across it 0.50 each on average. These counts move charge from anions to cations, so they compare only between sites with like neighbours, and to about 0.03 electron. In our tests an imbalance of under 0.2 electron followed the gradient poorly. In a few test crystals an s electron was worth about +3.6 mm/s of shift, and a p electron −0.4."]}, "run_times": {"this_property": ["r²SCAN single point with electric field gradients (9 atoms, 392 k-points): 25 s on 4 vCPUs (Intel Xeon).", "r²SCAN single point (9 atoms, 392 k-points): 28 s on 4 vCPUs (Intel Xeon).", "Together these used 3.5 vCPU-minutes."]}}